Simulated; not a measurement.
{"title": "The residual resistivity of HfN (rock salt) with Al on sites of Hf, 12.0 for each 100 of all its sites, which is 24% of its Hf sites", "composition, at.%": {"Hf": 38.0, "N": 50.0, "Al": 12.0}, "the perfect crystal": "HfN (rock salt), Fm-3m (225)", "series": ["The residual resistivity of HfN (rock salt) with Al on sites of Hf", "The residual resistivity of HfN (rock salt) with defects, about 12 for each 100 of all the crystal's sites", "The residual resistivity of nitrides with Al on sites of the other element, about 12 for each 100 of all the crystal's sites"], "method": "The Kubo–Greenwood formula, summed by our own script on the levels and velocities of plane-wave PAW DFT in VASP 6.6.1, in r²SCAN, PBEsol and LDA, all on structures that PBEsol relaxed at 520 eV on 2×2×2 k-points. Each method has one self-consistent run on each cell, on 8 other inequivalent k-points, at 400 eV, with a Gaussian smearing of 0.1 eV and the PBE PAW datasets N, Al and Hf_pv. The runs have no spin, and no moments were tried. A periodic cell conducts perfectly by itself, so each one's conductivity, as a mean over directions, was summed with an added scattering rate η of 0.1 to 0.5 eV (a Lorentzian's half width), and fitted to 1/(ρ + aη) + cη. The result is the cells' mean ρ, and the extrapolation is our own. The atoms are at rest, so it leaves out phonons, as well as grain boundaries, surfaces, spin–orbit coupling and localisation beyond the cell.", "structures found by": "Three supercells of different shapes each had 104 Hf and 104 N sites. In each, 25 random Hf atoms were replaced by Al. Each cell was shaken and relaxed on the learned potential PET-MAD, and PBEsol then relaxed its atoms and its cell. The disorder is frozen in, and wasn't annealed. We didn't calculate whether the crystal would hold so much, or would hold it in this form, so a real film may instead have other defects, clusters or a second phase.", "our tests": "We compared about 680 of our results with about 3 defects for each 100 sites, in PBEsol, with the dilute limit by another method and program, which they needn't match exactly. In hosts with ample carriers, about 530 defects with no spin gave a median of 0.99 times that limit, with four fifths between 0.78 and 1.22 times, and all between 0.3 and 2.5. Another 70 weak scatterers, whose limit is under 5 µΩ·cm, gave 0.8 to 2.3 times, and 34 that were run with spin 0.2 to 1.9. In semimetals and other hosts with few carriers, 46 gave 0.1 to 3.3 times. That leaves out the cases that we call unresolved and ten whose guests lay in another place, and no larger amount was compared. The functionals share these errors, so their spread is no bound on them.", "lab check": "This method narrowly passed its lab check on crystals. r²SCAN (or PBEsol, for three with moments) was off by a factor of 1.32 on average, where our limit for passing is 1.35, against the measured residual resistivities of 21 crystals with 2 to 26% of vacancies or solutes. It gave 0.6 to 1.3 times the measured value, but 3.5 times for one nitride whose perfect crystal is unstable. It put in the right order all ten pairs that differ only in amount, and whose measured values differ by over 20%. None had interstitials or exchanged atoms, and none was of NiAl, TiN, Ru, Mo, Rh or Ir.", "results": {"r²SCAN": {"the residual resistivity, in µΩ·cm": 76.2, "the same from each cell alone, µΩ·cm": [69.2, 79.9, 79.5], "the same from η of 0.2 to 0.6 eV, µΩ·cm": 81.1, "the same for the perfect crystal, which should give zero, µΩ·cm": 0.1, "states at the Fermi level, per eV and atom": 0.22, "the perfect crystal's states there": 0.28}, "PBEsol": {"the residual resistivity, in µΩ·cm": 71.1, "the same from each cell alone, µΩ·cm": [63.8, 75.2, 74.3], "the same from η of 0.2 to 0.6 eV, µΩ·cm": 75.5, "the same for the perfect crystal, which should give zero, µΩ·cm": 0.1, "states at the Fermi level, per eV and atom": 0.23, "the perfect crystal's states there": 0.29}, "LDA": {"the residual resistivity, in µΩ·cm": 71.1, "the same from each cell alone, µΩ·cm": [63.9, 74.5, 74.9], "the same from η of 0.2 to 0.6 eV, µΩ·cm": 75.5, "the same for the perfect crystal, which should give zero, µΩ·cm": 0.1, "states at the Fermi level, per eV and atom": 0.23, "the perfect crystal's states there": 0.29}}, "the methods' range, as % of their mean": 7, "the resistivity over the number of defects for each 100 of all the sites, µΩ·cm": {"r²SCAN": 6.3, "PBEsol": 5.9, "LDA": 5.9}, "the relaxed cells, in PBEsol": {"density, g/cm³": 12.1, "the perfect crystal's density, g/cm³": 14.1, "swelling over the perfect crystal with as many sites, % by volume (unsure by 0.5 points or more)": -5.2, "the largest principal strain of any cell against the perfect crystal, at equal volumes, % (unsure by up to 2 points)": 0.2, "rms move of the atoms from their sites, Å": 0.1, "shortest and typical distance from an atom of the first element to the nearest of the second, Å": {"Al–Al": [2.94, 3.01], "Al–Hf": [3.03, 3.08], "Al–N": [2.01, 2.05], "Hf–Hf": [3.05, 3.09], "Hf–N": [2.17, 2.2], "N–N": [2.77, 2.91]}}, "the first cell": {"vectors, Å": [[6.635, -8.838, 6.611], [-11.016, -6.604, -0.008], [4.416, -6.634, -11.02]], "atoms, Å": [["N", -2.29, -17.69, -4.48], ["N", -2.2, -8.82, -8.8], ["N", 6.64, -15.34, -2.33], ["N", 8.71, -13.25, -2.31], ["N", 0.03, -17.67, -2.2], ["N", 2.12, -10.93, -6.59], ["N", 4.28, -8.87, -6.62], ["N", -4.39, -13.1, -6.62], ["N", -0.13, -15.47, -4.4], ["N", 2.38, -13.25, -4.26], ["N", 4.57, -11.18, -4.41], ["N", -4.27, -15.6, -4.43], ["N", 2.26, -15.35, -2.08], ["N", 4.42, -13.26, -2.18], ["N", 6.63, -11.18, -2.32], ["N", -2.17, -15.47, -2.36], ["N", -4.39, -8.85, -6.61], ["N", 4.34, -15.34, 0.09], ["N", 6.53, -13.28, -0.17], ["N", -2.17, -17.68, -0.02], ["N", -2.19, -11.02, -6.52], ["N", 0.1, -8.94, -6.62], ["N", 2.18, -6.74, -6.5], ["N", -6.47, -11.02, -6.59], ["N", -2.18, -13.27, -4.44], ["N", -0.11, -11.04, -4.54], ["N", 2.21, -8.73, -4.52], ["N", 4.31, -6.64, -4.41], ["N", -4.26, -11.03, -4.55], ["N", 0.16, -13.25, -2.12], ["N", 2.23, -11.18, -2.2], ["N", 4.45, -8.86, -2.21], ["N", -4.38, -13.24, -2.23], ["N", 0.18, -15.33, 0.02], ["N", 2.24, -13.31, -0.09], ["N", 4.44, -11.21, 0.0], ["N", -4.37, -15.46, -0.02], ["N", -4.3, -6.6, -4.54], ["N", 4.44, -13.35, 2.07], ["N", 6.65, -11.06, 2.36], ["N", -2.15, -15.47, 2.21], ["N", -2.19, -8.76, -4.44], ["N", -0.03, -6.63, -4.45], ["N", 2.22, -4.59, -4.42], ["N", -6.59, -8.82, -4.25], ["N", -2.18, -11.03, -2.41], ["N", 0.01, -8.83, -2.22], ["N", 2.21, -6.64, -2.35], ["N", -6.61, -10.92, -2.09], ["N", -1.99, -13.27, -0.02], ["N", 0.03, -11.2, -0.02], ["N", 2.2, -8.84, -0.01], ["N", 4.43, -6.49, 0.01], ["N", -4.56, -11.01, -0.01], ["N", 0.04, -13.26, 2.21], ["N", 2.22, -11.03, 2.35], ["N", 4.44, -8.83, 2.22], ["N", -4.39, -13.23, 2.21], ["N", -6.6, -6.6, -2.12], ["N", 2.12, -13.12, 4.41], ["N", 4.41, -11.03, 4.42], ["N", 6.63, -8.99, 4.42], ["N", -4.55, -8.82, -2.22], ["N", -2.21, -6.6, -2.39], ["N", 0.01, -4.27, -2.22], ["N", -8.78, -8.83, -2.13], ["N", -2.21, -8.81, -0.01], ["N", 0.01, -6.61, -0.01], ["N", 2.33, -4.34, 0.07], ["N", -6.7, -8.82, -0.1], ["N", -2.19, -11.03, 2.19], ["N", 0.01, -8.84, 2.21], ["N", 2.22, -6.49, 2.22], ["N", -6.71, -11.01, 2.2], ["N", -2.01, -13.24, 4.4], ["N", 0.11, -11.15, 4.42], ["N", 2.22, -8.93, 4.52], ["N", 4.4, -6.51, 4.55], ["N", -0.14, -17.66, -6.61], ["N", -6.63, -4.51, -0.11], ["N", 6.65, -17.53, -4.51], ["N", 8.72, -15.32, -4.4], ["N", -0.16, -19.87, -4.4], ["N", -4.55, -6.59, 0.0], ["N", -2.19, -4.38, 0.0], ["N", 0.14, -2.2, -0.14], ["N", -8.7, -6.73, -0.01], ["N", -4.44, -8.83, 2.19], ["N", -2.19, -6.59, 2.21], ["N", 0.16, -4.41, 2.2], ["N", -4.38, -15.57, -8.96], ["N", 2.23, -15.46, -6.6], ["N", 4.44, -13.25, -6.45], ["N", 6.72, -11.06, -6.6], ["N", -2.2, -15.59, -6.49], ["N", 2.23, -17.67, -4.4], ["N", 4.55, -15.33, -4.39], ["N", 6.62, -13.25, -4.34], ["N", -2.2, -13.23, -8.98], ["N", 0.01, -11.03, -8.69], ["N", 2.21, -8.82, -8.68], ["N", 4.42, -6.64, -8.82], ["N", -4.39, -11.03, -8.67], ["N", 0.01, -13.09, -6.61], ["Al", 6.64, -15.41, -4.4], ["Al", 8.76, -13.25, -4.39], ["Al", -2.25, -17.67, -6.52], ["Al", 4.48, -13.25, -4.35], ["Al", 6.67, -11.1, -4.38], ["Al", 6.63, -13.26, -2.28], ["Al", 0.03, -11.01, -6.58], ["Al", 2.19, -8.85, -6.58], ["Al", -2.22, -15.56, -4.45], ["Al", 2.27, -13.27, -2.17], ["Al", 2.26, -15.31, -0.01], ["Al", 4.45, -13.29, -0.04], ["Al", -4.37, -11.05, -6.59], ["Al", -2.18, -11.07, -4.49], ["Al", 2.25, -6.68, -4.45], ["Al", 0.09, -13.27, -0.09], ["Al", -2.25, -6.56, -4.48], ["Al", 0.05, -13.21, 4.47], ["Al", 2.17, -11.01, 4.45], ["Al", -6.63, -8.85, -2.14], ["Al", 0.08, -2.21, -2.18], ["Al", -6.65, -10.98, -0.03], ["Al", 2.28, -4.37, 2.13], ["Al", -8.75, -8.83, -0.04], ["Al", -6.64, -6.61, -0.05], ["Hf", 6.62, -13.25, -6.62], ["Hf", 2.2, -19.89, -4.42], ["Hf", 4.43, -17.66, -4.38], ["Hf", -0.01, -13.25, -8.8], ["Hf", 2.21, -11.0, -8.81], ["Hf", 4.43, -8.84, -8.81], ["Hf", 0.01, -15.44, -6.59], ["Hf", 2.23, -13.24, -6.58], ["Hf", 4.46, -11.05, -6.61], ["Hf", 0.03, -17.68, -4.41], ["Hf", 2.23, -15.44, -4.4], ["Hf", 0.03, -19.88, -2.2], ["Hf", 2.24, -17.66, -2.19], ["Hf", 4.45, -15.48, -2.21], ["Hf", -4.39, -13.26, -8.82], ["Hf", -2.19, -11.02, -8.82], ["Hf", -0.01, -8.8, -8.8], ["Hf", 2.21, -6.63, -8.83], ["Hf", -4.41, -15.44, -6.63], ["Hf", -2.2, -13.27, -6.63], ["Hf", 4.42, -6.66, -6.62], ["Hf", 0.04, -13.25, -4.42], ["Hf", 2.24, -11.06, -4.39], ["Hf", 4.44, -8.87, -4.43], ["Hf", -2.18, -17.68, -2.19], ["Hf", 0.04, -15.46, -2.21], ["Hf", 4.42, -11.06, -2.2], ["Hf", 0.03, -17.66, 0.0], ["Hf", 6.65, -11.09, -0.01], ["Hf", -2.18, -8.81, -6.64], ["Hf", 0.0, -6.62, -6.64], ["Hf", 2.2, -4.43, -6.61], ["Hf", -4.38, -13.27, -4.44], ["Hf", 0.0, -8.82, -4.42], ["Hf", -4.37, -15.44, -2.23], ["Hf", -2.19, -13.24, -2.23], ["Hf", 0.03, -11.05, -2.23], ["Hf", 2.23, -8.84, -2.23], ["Hf", 4.44, -6.65, -2.21], ["Hf", -2.15, -15.47, 0.0], ["Hf", 2.23, -11.04, 0.0], ["Hf", 4.42, -8.85, 0.01], ["Hf", -2.15, -17.68, 2.17], ["Hf", 0.05, -15.45, 2.21], ["Hf", 2.23, -13.25, 2.23], ["Hf", 4.42, -11.04, 2.22], ["Hf", -6.6, -11.03, -4.42], ["Hf", -4.38, -8.8, -4.41], ["Hf", 0.01, -4.43, -4.44], ["Hf", -4.38, -11.04, -2.22], ["Hf", -2.21, -8.82, -2.23], ["Hf", -0.01, -6.62, -2.25], ["Hf", 2.21, -4.43, -2.24], ["Hf", -4.38, -13.23, -0.02], ["Hf", -2.2, -11.05, -0.03], ["Hf", 0.0, -8.83, -0.02], ["Hf", 2.23, -6.65, 0.02], ["Hf", -4.37, -15.45, 2.2], ["Hf", -2.16, -13.24, 2.19], ["Hf", 0.03, -11.05, 2.2], ["Hf", 2.23, -8.84, 2.21], ["Hf", 4.41, -6.62, 2.22], ["Hf", -2.18, -15.43, 4.41], ["Hf", 4.43, -8.83, 4.43], ["Hf", -4.4, -6.6, -2.22], ["Hf", -2.2, -4.38, -2.19], ["Hf", -4.42, -8.8, -0.03], ["Hf", -2.21, -6.59, -0.01], ["Hf", -0.01, -4.39, -0.01], ["Hf", -4.42, -11.03, 2.2], ["Hf", -2.22, -8.83, 2.21], ["Hf", 0.03, -6.61, 2.22], ["Hf", -4.39, -13.24, 4.44], ["Hf", -2.21, -11.05, 4.42], ["Hf", 0.01, -8.81, 4.44], ["Hf", -4.39, -4.39, -0.01], ["Hf", -2.2, -2.19, 0.01], ["Hf", 0.03, -22.07, -4.41], ["Hf", -6.63, -8.8, 2.23]]}, "run_times": ["relaxations with the learned potential PET-MAD, and not DFT, 4 runs (208 atoms): 17 to 49 s each on 4 vCPUs (AMD EPYC, Intel Xeon).", "PBEsol relaxation, in VASP, 4 runs (208 atoms): 1,002 to 3,382 s each on 32 vCPUs (AMD EPYC, Intel Xeon).", "r²SCAN single point with optical matrix elements, in VASP, 6 runs (208 atoms): 1,180 to 2,884 s each on 32 vCPUs (AMD EPYC, Intel Xeon).", "PBEsol single point with optical matrix elements, in VASP, 6 runs (208 atoms): 867 to 1,988 s each on 32 vCPUs (AMD EPYC, Intel Xeon).", "LDA single point with optical matrix elements, in VASP, 6 runs (208 atoms): 1,151 to 2,552 s each on 32 vCPUs (AMD EPYC)."]}